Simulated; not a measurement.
{"title": "On GaF₃(01-12) at its sixfold site, one Ga atom takes 2 acac in exchange for the surface's halide", "sort": "ligand exchange", "process": "A model of a step in thermal atomic layer etching. Materials and reagents are varied systematically, so this pair needn't be a known or workable etch.", "surface": "GaF₃(01-12) at its sixfold site. The reacting atom is one of the top Ga atoms, chosen for its bonds to F. It starts with 6 F as neighbours, of which 1 F is terminal.", "notation": "Each energy is that of its equation's right side less the left, so it's negative where energy is released. What isn't in square brackets is a gas. acac is acetylacetonate.", "series": [{"series": "On fluorides and fluorinated surfaces, a metal atom takes 2 acac in exchange for the surface's halide", "what_changes": "the surface", "here": "GaF₃(01-12) at its sixfold site"}, {"series": "On surfaces of GaF₃, a metal atom takes 2 acac in exchange for the surface's halide", "what_changes": "the face or the site", "here": "GaF₃(01-12) at its sixfold site"}, {"series": "On GaF₃(01-12) at its sixfold site, one Ga atom takes 2 of an anionic ligand in exchange for the surface's halide", "what_changes": "the ligand", "here": "acac"}, {"series": "On GaF₃(01-12) at its sixfold site, one Ga atom takes one acac after another", "what_changes": "their number", "here": 2}], "method": {"slab": "The slab was cut from the crystal, at r²SCAN+rVV10's lattice, as a stoichiometric and nonpolar one whose ending the learned potential PET-MAD chose. Both its sides were relaxed in r²SCAN+rVV10 before its lowest atoms were held. For this record DFT relaxed all but the 56 held atoms of the slab's 192 (Ga₄₈F₁₄₄), in a periodic cell of 14.21 by 14.21 Å at 86° (2.01 nm²) that is 30 Å high.", "dft": "Plane-wave PAW DFT in our DFT code, with a cutoff of 570 eV (around which the plane waves fade out), the Γ point alone, Gaussian smearing of 0.02 eV and a dipole correction. Each gas is one molecule in a box, at the same cutoff. Structures were converged on r²SCAN+rVV10's own forces, to 0.03 eV/Å unless a doubt says otherwise, by our optimiser, in which a learned potential only chooses the next point. Each energy is then a single point with a search for lower electronic states, magnetic ones included. The values in HSE06-D3(BJ), rev-vdW-DF2, RPBE and ωB97M-V are such single points on r²SCAN+rVV10's structures, and not those methods' own minima or saddles. RPBE has no dispersion term, so can put a state that dispersion binds, as it does a large adsorbed molecule, far too high.", "search": "Each changed surface was searched with the potential PET-MAD-S 1.6, learned from r²SCAN without spin, with D3(BJ) added, in 144 to 816 relaxations from random starts, short hot dynamics, ligands placed anew and hops of anions. Only forms in which every ligand is whole and bonded to the reacting atom, and no other metal atom has moved by over 1.6 Å, were counted. Those counts include a deeper search, from new starts and with more moves of anions, for the surface with 2 acac on its Ga atom and 2 F fewer and the surface without its Ga atom and 3 F. The vacancy was also searched without the limit on moves. Molecules' shapes and spins were searched with the learned potential OrbMol-v2. DFT relaxed the lowest one or few of each, and its own lowest is given. A lower form may exist.", "crystal": "The bulk crystal is GaF₃ in the space group R-3c, relaxed in r²SCAN+rVV10, with a 5×5×5 mesh of k-points."}, "known_errors": ["This sort missed our check against the temperatures at which chlorosilanes and TiCl₄ begin to etch fluoride powders, which tests only an order. Over 17 cases, the energy of an atom's whole removal from one flat face in r²SCAN+rVV10 put 28 of 38 like pairs (74%) in the measured order, where the mark was 75% and chance gives 50%. Those cases rest on seven slabs, and no other ligand or sort of surface was tested.", "A search with twice the effort and another seed led DFT to a form of one of the changed surfaces over 0.1 eV lower in 11 of 46 repeated cases (by up to 1.33 eV). Those repeats were made without any deeper search. On halides, slabs with 1.5 to 2.1 times the atoms changed 12 cases' energies by 0.076 eV on average (2.1% of their mean size), and by at most 0.22. VASP, on the same structures and where it found the same total moments, changed 26 cases' energies by 0.035 eV on average (1.3% of their mean size), and by at most 0.18. A finer k-mesh changed 24 cases' energies by 0.007 eV on average (0.2% of their mean size), and by at most 0.08.", "With two or more ligands on the atom, one search alone can miss a far lower form. ", "Molecules and crystals passed our check of the changes between like cases, against measured or tabulated enthalpies, which include the vibrations that these energies lack. r²SCAN+rVV10's mean errors, with their shares of the enthalpies' mean size, were 0.17 eV (5%) for 19 sublimations of halides, 0.10 eV (9%) for 13 gaseous dimers and adducts, 0.31 eV (33%) for 9 gas reactions that each exchange two to four F for Cl (half of it from InF₃ alone) and 0.33 eV (35%) for 4 reactions that form gaseous acetylacetonates. In the first two groups its values mostly lie above the enthalpies. On r²SCAN+rVV10's structures the four shares were 4, 8, 50 and 52% in HSE06-D3(BJ); 11, 10, 39 and 46% in rev-vdW-DF2; 43, 42, 41 and 53% in RPBE; 4, 5, 35 and 24% in ωB97M-V.", "Energies are electronic ones, extrapolated to no smearing, with no zero-point, thermal or entropy terms and no spin–orbit coupling. They hold for this slab and coverage, and the slab's size wasn't varied for this case.", "These are differences between minima. No barrier was calculated, nor any decomposition of the ligands, and each gas is the one written molecule, though some would condense or form larger ones."], "values": [{"quantity": "energy to take up the last ligand from its acid", "definition": "[the surface with 1 acac on its Ga atom and 1 F fewer] + Hacac → [the surface with 2 acac on its Ga atom and 2 F fewer] + HF", "eV": {"r²SCAN+rVV10": -0.46, "HSE06-D3(BJ)": -0.24, "rev-vdW-DF2": -0.18, "RPBE": 1.35, "ωB97M-V": -0.57}, "agreement": "The 4 methods with dispersion agree on the sign, and span 0.39 eV, or 85% of r²SCAN+rVV10's value. RPBE, without dispersion, has the opposite sign to r²SCAN+rVV10."}, {"quantity": "energy for the atom to leave with its ligands", "definition": "[the surface with 2 acac on its Ga atom and 2 F fewer] → [the surface without its Ga atom and 3 F] + GaF(acac)₂", "eV": {"r²SCAN+rVV10": 5.24, "HSE06-D3(BJ)": 4.45, "rev-vdW-DF2": 3.98, "RPBE": 0.43, "ωB97M-V": 5.1}, "agreement": "The 4 methods with dispersion agree on the sign, and span 1.26 eV, or 24% of r²SCAN+rVV10's value. RPBE, without dispersion, has the same sign as r²SCAN+rVV10."}, {"quantity": "energy for the atom to leave as its plain halide", "definition": "[the starting surface] → [the surface without its Ga atom and 3 F] + GaF₃", "eV": {"r²SCAN+rVV10": 4.67, "HSE06-D3(BJ)": 4.11, "rev-vdW-DF2": 3.62, "RPBE": 2.06, "ωB97M-V": 4.39}, "agreement": "The 4 methods with dispersion agree on the sign, and span 1.05 eV, or 22% of r²SCAN+rVV10's value. RPBE, without dispersion, has the same sign as r²SCAN+rVV10."}, {"quantity": "energy of the whole removal from this site", "definition": "[the starting surface] + 2 Hacac → [the surface without its Ga atom and 3 F] + GaF(acac)₂ + 2 HF", "eV": {"r²SCAN+rVV10": 3.54, "HSE06-D3(BJ)": 3.05, "rev-vdW-DF2": 2.79, "RPBE": 1.61, "ωB97M-V": 3.21}, "agreement": "The 4 methods with dispersion agree on the sign, and span 0.75 eV, or 21% of r²SCAN+rVV10's value. RPBE, without dispersion, has the same sign as r²SCAN+rVV10."}, {"quantity": "energy of the vacancy's healing", "definition": "[the surface without its Ga atom and 3 F] → [the surface without its Ga atom and 3 F, with its other metal atoms free to change sites]", "eV": {"r²SCAN+rVV10": -0.97, "HSE06-D3(BJ)": -0.92, "rev-vdW-DF2": -0.96, "RPBE": -1.15, "ωB97M-V": -0.94}, "agreement": "The 4 methods with dispersion agree on the sign, and span 0.05 eV, or 5% of r²SCAN+rVV10's value. RPBE, without dispersion, has the same sign as r²SCAN+rVV10."}, {"quantity": "energy of the whole removal from the bulk crystal", "definition": "[one Ga atom's share of the bulk crystal] + 2 Hacac → GaF(acac)₂ + 2 HF", "eV": {"r²SCAN+rVV10": 1.8, "HSE06-D3(BJ)": 1.47, "rev-vdW-DF2": 1.38, "RPBE": 0.69, "ωB97M-V": 1.57}, "agreement": "The 4 methods with dispersion agree on the sign, and span 0.42 eV, or 23% of r²SCAN+rVV10's value. RPBE, without dispersion, has the same sign as r²SCAN+rVV10."}, {"quantity": "energy to take up the last ligand from another reagent", "definition": "[the surface with 1 acac on its Ga atom and 1 F fewer] + Sn(acac)₂ → [the surface with 2 acac on its Ga atom and 2 F fewer] + SnF(acac)", "eV": {"r²SCAN+rVV10": -0.69, "HSE06-D3(BJ)": -0.47, "rev-vdW-DF2": -0.44, "RPBE": 0.78, "ωB97M-V": -0.72}, "agreement": "The 4 methods with dispersion agree on the sign, and span 0.28 eV, or 41% of r²SCAN+rVV10's value. RPBE, without dispersion, has the opposite sign to r²SCAN+rVV10."}, {"quantity": "energy of the whole removal from this site by that reagent", "definition": "[the starting surface] + 2 Sn(acac)₂ → [the surface without its Ga atom and 3 F] + GaF(acac)₂ + 2 SnF(acac)", "eV": {"r²SCAN+rVV10": 3.08, "HSE06-D3(BJ)": 2.59, "rev-vdW-DF2": 2.26, "RPBE": 0.48, "ωB97M-V": 2.91}, "agreement": "The 4 methods with dispersion agree on the sign, and span 0.82 eV, or 27% of r²SCAN+rVV10's value. RPBE, without dispersion, has the same sign as r²SCAN+rVV10."}], "notes": ["In the search for the surface with 2 acac on its Ga atom and 2 F fewer, the learned potential met a form 0.60 eV below its own lowest, in which a ligand was no longer bonded to the reacting atom, and which DFT didn't calculate. That form was passed over, so the state may be metastable.", "The energies of leaving and removal are to the vacancy at the atom's own site. Adding the energy of healing gives them once its neighbours have moved."], "states": {"about": "All of these are r²SCAN+rVV10's, unless a key names another method. An atom's number is its place in the cell, and a bonded neighbour is any atom within about 1.3 times the sum of the covalent radii. A slab's gap and edges are those of the whole thin slab at its k-points, surface states and underside included, so they aren't the material's own. Where a molecule has no bound empty level, its LUMO is a state of its box. The dipole is the whole cell's, and is positive where its positive end is on top. Numbers differ from state to state. Positions are those of the reacting atom, its ligands and their bonded neighbours, or of the atoms around a vacancy, with the vacuum along +z.", "each": [{"state": "the starting surface", "formula": "Ga₄₈F₁₄₄", "bonded_neighbours_Å": {"Ga46": "F182 1.74, F141 1.92, F149 1.94, F171 1.94, F168 1.96, F128 1.96"}, "bonds_that_tie_it_to_the_surface_Å": {"Ga46": [1.92, 1.94, 1.94, 1.96, 1.96]}, "bader_charges_e": {"Ga46": 2.22}, "gap_eV": {"r²SCAN+rVV10": 4.49, "HSE06-D3(BJ)": 6.03}, "band_edges_from_the_vacuum_eV": {"r²SCAN+rVV10": {"highest_filled": -10.25, "lowest_empty": -5.76}, "HSE06-D3(BJ)": {"highest_filled": -11.43, "lowest_empty": -5.4}}, "dipole_e_Å": 0.0, "positions_Å": "Ga46 4.77 7.76 15.10; F128 5.06 7.21 13.24; F141 6.63 7.32 15.37; F149 4.32 5.91 15.44; F168 5.35 9.52 14.47; F171 2.97 8.10 14.45; F182 4.41 8.32 16.70"}, {"state": "the surface with 1 acac on its Ga atom and 1 F fewer", "formula": "Ga₄₈C₅H₇O₂F₁₄₃", "other_starts_relaxed_by_dft_lie_higher_by_eV": [0.13, 0.18, 0.34], "bonded_neighbours_Å": {"Ga46": "O192 1.84, F171 1.88, F149 1.92, F168 1.95, F141 1.96, F128 1.99"}, "bonds_that_tie_it_to_the_surface_Å": {"Ga46": [1.88, 1.92, 1.95, 1.96, 1.99]}, "ligands'_bonds_to_metal_atoms_Å": ["acac: O192–Ga46 1.84, O198–Ga44 1.87"], "rise_from_its_starting_place_Å": -0.04, "bader_charges_e": {"Ga46": 2.22, "O192": -1.26, "O198": -1.26, "sum over the ligands": -0.57}, "gap_eV": {"r²SCAN+rVV10": 2.54, "HSE06-D3(BJ)": 3.41}, "dipole_e_Å": 1.24}, {"state": "the surface with 2 acac on its Ga atom and 2 F fewer", "formula": "Ga₄₈C₁₀H₁₄O₄F₁₄₂", "other_starts_relaxed_by_dft_lie_higher_by_eV": [0.18, 0.38], "bonded_neighbours_Å": {"Ga46": "O211 1.86, O197 2.01, F167 1.89, F141 1.94, F128 1.94, F180 1.94"}, "bonds_that_tie_it_to_the_surface_Å": {"Ga46": [1.89, 1.94, 1.94, 1.94]}, "ligands'_bonds_to_metal_atoms_Å": ["acac: O191–Ga34 1.89, O197–Ga34 2.05, O197–Ga46 2.01", "acac: O205–Ga42 1.86, O211–Ga46 1.86"], "rise_from_its_starting_place_Å": 0.01, "bader_charges_e": {"Ga46": 2.19, "O191": -1.21, "O197": -1.24, "O205": -1.28, "O211": -1.26, "sum over the ligands": -1.15}, "gap_eV": {"r²SCAN+rVV10": 2.56, "HSE06-D3(BJ)": 3.46}, "band_edges_from_the_vacuum_eV": {"r²SCAN+rVV10": {"highest_filled": -6.51, "lowest_empty": -3.95}, "HSE06-D3(BJ)": {"highest_filled": -7.01, "lowest_empty": -3.56}}, "dipole_e_Å": 2.02, "positions_Å": "Ga34 4.57 4.19 14.88; Ga42 5.02 11.29 14.92; Ga46 4.85 7.78 15.11; F128 5.01 7.15 13.28; F141 6.70 7.24 15.28; F167 5.36 9.47 14.42; F180 3.01 8.16 14.60; O191 5.26 3.63 16.56; C192 4.73 3.90 17.67; C193 5.17 3.07 18.82; C194 3.78 4.94 17.84; C195 3.55 5.94 16.94; C196 2.52 6.97 17.28; O197 4.17 6.00 15.74; H198 6.26 3.02 18.82; H199 4.80 3.44 19.77; H200 4.79 2.06 18.64; H201 3.25 4.99 18.77; H202 2.46 7.10 18.36; H203 2.72 7.95 16.86; H204 1.54 6.57 16.98; O205 5.36 11.20 16.75; C206 5.99 10.99 17.82; C207 6.28 12.18 18.68; C208 6.33 9.70 18.27; C209 5.86 8.51 17.74; C210 6.33 7.22 18.32; O211 4.93 8.49 16.83; H212 7.15 12.02 19.31; H213 5.41 12.34 19.32; H214 6.41 13.06 18.05; H215 6.99 9.63 19.13; H216 7.22 7.36 18.93; H217 6.55 6.49 17.54; H218 5.54 6.80 18.95"}, {"state": "Hacac", "formula": "C₅H₈O₂", "bonded_neighbours_Å": {"H1": "O8 1.03"}, "bader_charges_e": {"H1": 0.65, "O8": -1.2}}, {"state": "HF", "formula": "HF", "bonded_neighbours_Å": {"H1": "F2 0.92"}, "bader_charges_e": {"H1": 0.72, "F2": -0.72}}, {"state": "the surface without its Ga atom and 3 F", "formula": "Ga₄₇F₁₄₁", "other_starts_relaxed_by_dft_lie_higher_by_eV": [0.04, 0.28, 0.29, 0.38], "bonded_neighbours_Å": {"F178": "Ga34 1.86, Ga44 2.02", "F165": "Ga42 1.74", "F140": "Ga31 1.74", "F127": "Ga25 1.88, Ga34 1.93", "Ga34": "F147 1.80, F148 1.85, F178 1.86, F127 1.93, F170 1.94", "Ga44": "F168 1.84, F95 1.85, F171 1.87, F169 1.95, F178 2.02, F179 2.05", "Ga35": "F177 1.73, F162 1.84, F142 1.87, F149 1.89, F143 1.94"}, "gap_eV": {"r²SCAN+rVV10": 4.25, "HSE06-D3(BJ)": 5.78}, "dipole_e_Å": 0.52, "positions_Å": "Ga34 4.30 5.63 14.39; Ga35 4.36 0.48 15.04; Ga44 1.24 7.34 14.86; F127 5.02 6.93 13.16; F140 6.70 7.30 15.70; F165 5.46 9.54 14.65; F178 3.23 7.01 15.01"}, {"state": "GaF(acac)₂", "formula": "GaC₁₀H₁₄O₄F", "bonded_neighbours_Å": {"Ga1": "F2 1.76, O17 1.90, O3 1.90, O9 1.96, O23 1.96"}, "bader_charges_e": {"Ga1": 2.07, "F2": -0.76, "O3": -1.24, "O9": -1.23, "O17": -1.24, "O23": -1.23}, "homo_lumo_gap_eV": {"r²SCAN+rVV10": 3.82, "HSE06-D3(BJ)": 4.66}, "positions_Å": "Ga1 10.87 10.26 9.86; F2 11.36 9.17 8.55; O3 12.23 11.19 10.81; C4 12.86 12.24 10.42; C5 14.02 12.62 11.29; C6 12.53 13.01 9.31; C7 11.41 12.76 8.50; C8 11.10 13.67 7.35; O9 10.61 11.79 8.66; H10 14.72 11.78 11.32; H11 13.66 12.77 12.31; H12 14.52 13.51 10.94; H13 13.14 13.87 9.09; H14 11.80 14.50 7.27; H15 10.08 14.05 7.47; H16 11.11 13.09 6.43; O17 9.02 10.43 10.23; C18 8.28 9.61 10.89; C19 6.82 9.91 10.83; C20 8.75 8.52 11.62; C21 10.11 8.23 11.78; C22 10.54 7.07 12.63; O23 11.06 8.89 11.25; H24 6.64 10.92 11.20; H25 6.22 9.20 11.40; H26 6.49 9.89 9.78; H27 8.03 7.90 12.12; H28 11.22 7.43 13.40; H29 11.09 6.37 12.01; H30 9.69 6.56 13.09"}, {"state": "GaF₃", "formula": "GaF₃", "bonded_neighbours_Å": {"Ga1": "F4 1.72, F2 1.72, F3 1.72"}, "bader_charges_e": {"Ga1": 2.07, "F4": -0.69}}, {"state": "the surface without its Ga atom and 3 F, with its other metal atoms free to change sites", "formula": "Ga₄₇F₁₄₁", "other_starts_relaxed_by_dft_lie_higher_by_eV": [0.09, 0.1, 0.11, 0.23], "bonded_neighbours_Å": {"F168": "Ga31 1.72", "Ga31": "F168 1.72, F139 1.84, F138 1.90, F165 1.91, F127 2.01", "F165": "Ga42 1.85, Ga31 1.91", "F127": "Ga25 1.86, Ga31 2.01", "Ga34": "F140 1.72, F149 1.84, F147 1.87, F146 1.92, F171 1.93", "Ga36": "F177 1.76, F146 1.85, F89 1.87, F101 1.88, F104 1.91", "Ga44": "F95 1.85, F170 1.86, F169 1.89, F172 1.95, F97 1.98, F96 1.99", "Ga15": "F174 1.71, F179 1.89, F137 1.90, F99 1.91, F95 1.92"}, "gap_eV": {"r²SCAN+rVV10": 4.44, "HSE06-D3(BJ)": 5.98}, "dipole_e_Å": 0.3}, {"state": "Sn(acac)₂", "formula": "SnC₁₀H₁₄O₄", "bonded_neighbours_Å": {"Sn1": "O8 2.15, O22 2.15, O2 2.26, O16 2.26"}, "bader_charges_e": {"Sn1": 1.45, "O22": -1.25}}, {"state": "SnF(acac)", "formula": "SnC₅H₇O₂F", "bonded_neighbours_Å": {"Sn1": "F2 1.96, O9 2.13, O3 2.13"}, "bader_charges_e": {"Sn1": 1.44, "F2": -0.76, "O9": -1.25}}]}, "run_times": ["r²SCAN+rVV10 relaxation in our DFT code, with the learned potential PET-MAD choosing the steps, 18 runs (188 to 218 atoms): 59 to 550 s each on 16 vCPUs (AMD EPYC, Intel Xeon).", "r²SCAN+rVV10 single point in our DFT code, with a search for lower electronic states, 18 runs (188 to 218 atoms): 106 to 725 s each on 16 vCPUs (AMD EPYC, AMD EPYC 9755, Intel Xeon).", "search for low forms with the learned potential PET-MAD and D3(BJ), 8 runs (188 to 218 atoms): 4,072 to 7,852 s each on 16 vCPUs (AMD EPYC, Intel Xeon).", "rev-vdW-DF2 single point in our DFT code, with a search for lower electronic states, 5 runs (188 to 218 atoms): 71 to 287 s each on 16 vCPUs (AMD EPYC, Intel Xeon).", "RPBE single point in our DFT code, with a search for lower electronic states, 5 runs (188 to 218 atoms): 50 to 232 s each on 16 vCPUs (AMD EPYC, Intel Xeon, Intel Xeon 6975P-C).", "HSE06-D3(BJ) single point in our DFT code, with a search for lower electronic states (192 atoms): 21 s on one H200.", "ωB97M-V single point in our DFT code, with a search for lower electronic states (192 atoms): 58 s on one H200.", "HSE06-D3(BJ) single point in our DFT code, with a search for lower electronic states, 2 runs (205 to 218 atoms): 27 s each on one H100.", "ωB97M-V single point in our DFT code, with a search for lower electronic states, 4 runs (188 to 218 atoms): 56 to 85 s each on one H100.", "search for a molecule's low forms with the learned potential OrbMol-v2, 6 runs (2 to 30 atoms): 16 to 932 s each on 8 vCPUs (AMD EPYC).", "r²SCAN+rVV10 relaxation of a molecule in our DFT code, with the learned potential OrbMol-v2 choosing the steps, 6 runs (2 to 30 atoms): 12 to 823 s each on 16 vCPUs (AMD EPYC).", "r²SCAN+rVV10 single point of a molecule in our DFT code, with a search for lower electronic states, 4 runs (2 to 16 atoms): 29 to 53 s each on 8 vCPUs (AMD EPYC).", "rev-vdW-DF2 single point of a molecule in our DFT code, with a search for lower electronic states, 4 runs (2 to 16 atoms): 18 to 34 s each on 8 vCPUs (AMD EPYC).", "RPBE single point of a molecule in our DFT code, with a search for lower electronic states, 4 runs (2 to 16 atoms): 9 to 20 s each on 8 vCPUs (AMD EPYC).", "HSE06-D3(BJ) single point of a molecule in our DFT code, with a search for lower electronic states, 3 runs (15 to 29 atoms): 13 to 19 s each on one H200.", "ωB97M-V single point of a molecule in our DFT code, with a search for lower electronic states, 4 runs (15 to 30 atoms): 21 to 30 s each on one H200.", "HSE06-D3(BJ) single point of a molecule in our DFT code, with a search for lower electronic states, 2 runs (2 to 4 atoms): 19 to 23 s each on 8 vCPUs (AMD EPYC).", "ωB97M-V single point of a molecule in our DFT code, with a search for lower electronic states, 2 runs (2 to 4 atoms): 61 to 66 s each on 8 vCPUs (AMD EPYC).", "HSE06-D3(BJ) single point in our DFT code, with a search for lower electronic states, 2 runs (188 atoms): 686 to 738 s each on 16 vCPUs (AMD EPYC, Intel Xeon).", "a run of our DFT code that needed more memory, 2 runs (188 atoms): 745 to 1,726 s each on 16 vCPUs (Intel Xeon).", "r²SCAN+rVV10 single point of a molecule in our DFT code, with a search for lower electronic states, 2 runs (29 to 30 atoms): 47 to 94 s each on 16 vCPUs (AMD EPYC).", "rev-vdW-DF2 single point of a molecule in our DFT code, with a search for lower electronic states, 2 runs (29 to 30 atoms): 32 to 40 s each on 16 vCPUs (AMD EPYC).", "RPBE single point of a molecule in our DFT code, with a search for lower electronic states, 2 runs (29 to 30 atoms): 17 to 24 s each on 16 vCPUs (AMD EPYC).", "HSE06-D3(BJ) single point of a molecule in our DFT code, with a search for lower electronic states (30 atoms): 14 s on one H100.", "r²SCAN+rVV10 single point of the bulk crystal in our DFT code, with a search for lower electronic states (8 atoms): 5 s on 16 vCPUs (AMD EPYC).", "rev-vdW-DF2 single point of the bulk crystal in our DFT code, with a search for lower electronic states (8 atoms): 5 s on 16 vCPUs (AMD EPYC).", "RPBE single point of the bulk crystal in our DFT code, with a search for lower electronic states (8 atoms): 4 s on 16 vCPUs (AMD EPYC).", "HSE06-D3(BJ) single point of the bulk crystal in our DFT code, with a search for lower electronic states (8 atoms): 56 s on 16 vCPUs (AMD EPYC).", "ωB97M-V single point of the bulk crystal in our DFT code, with a search for lower electronic states (8 atoms): 18 s on one H200."]}